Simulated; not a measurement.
{"material": "amorphous SiO₂/largely crystalline HfO₂ with an oxide layer of 75% Lu and 25% Rb", "family": "dipole layers between amorphous silica and largely crystalline hafnia", "design": {"dopant": "Rb", "codopant": "Lu", "share": 75}, "added_cations_1e14_per_cm2": {"Lu": 5.44, "Rb": 1.81}, "method": "Learned potentials made this structure. NEP89 quenched the two films, and PET-MAD relaxed them, and then, with every mass set to 25 u, melted the middle of the stack at 5000 K, held it at 3200 K for 4.5 ps, cooled it to 1400 K in 9 ps and then to 100 K, and relaxed it. r²SCAN at 500 eV (PAW, Γ point, dipole correction) then relaxed it for up to 12 steps, towards 0.12 eV/Å. Atoms tagged 0 stayed where the potentials put them, and those tagged 2 moved as one body. The undoped stacks' and crystalline oxides' values were calculated beforehand in the DFT code, with the same PAW files. A threshold shift is the vacuum step of a blank, which is the same stack with a layer of HfO₂, less this stack's.", "check_against_measurements": "This method missed its check: for six elements, differences between mean shifts were 0.32 V off, where 0.25 was allowed and predicting no change gives 0.44. That supports a large change's direction, and not its size. The other quantities are unchecked. No measured shift was compared for Lu. No measured shift was compared for Rb.", "limits": "There is no silicon channel, gate metal or fixed charge, and the layer was put at the interface by hand. The potentials have no explicit long-range electrostatics. PET-MAD's energies favour large dipoles more than r²SCAN's do, so it probably exaggerates differences between layers. The slab's free faces can set its gap. The melt's height is fixed by an assumed volume for each oxide, which the added thickness mostly repeats.", "note": "This is one small glass. Its step scatters from glass to glass by 0.6 to 1.2 V, depending on the layer, so only the mean of many is a prediction. A state's shares are as the DFT code divides it among the atoms, and another division would give other shares.", "zero_of_the_shifts": "The blank only adds HfO₂ to HfO₂, which should shift nothing, yet its vacuum step lies 0.26 ± 0.05 V from that of the stack with no layer, for an unknown cause. So the zero of these shifts is unsure by about that much, and those from the blank were mostly more negative than the measured ones.", "threshold_shift_of_all_cells_V": {"mean": -0.663, "standard_error": 0.092, "cells": 127, "mean_from_the_stack_with_no_layer": -0.401}, "r2SCAN": {"vacuum_step_hafnia_less_silica_eV": -1.496, "slab_gap_eV": 3.38, "highest_filled_state_shares": {"O": 0.82, "Si": 0.0, "Hf": 0.01, "Lu": 0.17, "Rb": 0.0}, "lowest_empty_state_shares": {"O": 0.39, "Si": 0.0, "Hf": 0.61, "Lu": 0.0, "Rb": 0.0}, "threshold_shift_V": -0.333, "largest_force_left_eV_per_angstrom": 0.108, "dopants": {"Lu": {"effective_coordination_number": 4.68, "oxygen_bond_angstrom": 2.157, "share_of_its_oxygens_on_Si": 0.26, "share_of_its_oxygens_on_Hf": 0.58}, "Rb": {"effective_coordination_number": 6.36, "oxygen_bond_angstrom": 3.003, "share_of_its_oxygens_on_Si": 0.79, "share_of_its_oxygens_on_Hf": 0.29}}, "Si_O_Si_bridges": 45, "oxygens_on_one_Si": 6, "O_O_bonds": 0}, "structure_from_the_learned_potentials": {"cell_angstrom": [10.5, 10.5, 29.0], "elements": "O O Si O O Si O O O O Si Si O Si O O Si Si Si O Si O O O Si Si O O O O Si Si O O O O Si O O O O O Si O Si Si O Si O O O O Si O O O O O O O O Si O Si Si Si O O Si O O O O O Hf O O O O O O Hf Hf Hf Hf O Hf Hf O O O O O O O Hf O Hf O O O O O O Hf O Hf Hf O O Hf O Hf O O O O O Hf Hf Hf O O Hf O O O Hf O O O Hf Hf O O Hf O O O O Hf Hf O O O O Lu Lu O Lu Rb O Lu Lu O Rb O O O O Lu O", "tags": "100111001101111001110010100101000110100000010100001100010110011111110101211221212111122111112222212112211222112221221111111122221112212212112222111111111111111111", "positions_angstrom": [[9.371, 3.988, 11.886], [4.109, 6.675, 7.293], [1.584, 4.051, 7.816], [7.773, 9.745, 9.778], [7.313, 5.411, 11.018], [2.154, 3.359, 10.51], [2.352, 7.379, 5.54], [8.678, 5.124, 7.433], [3.168, 2.342, 9.805], [8.899, 3.392, 9.512], [1.629, 8.667, 6.26], [8.651, 5.479, 11.99], [0.837, 8.386, 12.456], [1.614, 8.966, 9.421], [2.633, 3.179, 14.76], [1.655, 8.47, 7.886], [7.398, 9.168, 8.349], [2.424, 8.093, 12.051], [8.228, 0.063, 11.104], [4.925, 2.057, 12.591], [3.836, 0.393, 6.118], [2.869, 3.189, 7.348], [2.598, 6.495, 12.374], [0.127, 3.354, 7.652], [3.635, 5.313, 12.204], [7.943, 5.652, 6.069], [7.91, 9.407, 5.249], [0.086, 8.856, 10.01], [6.96, 10.434, 7.429], [2.535, 8.078, 10.396], [5.672, 6.67, 7.713], [6.789, 10.482, 5.808], [5.194, 10.15, 5.568], [2.238, 10.466, 9.506], [8.898, 9.365, 11.994], [5.534, 3.272, 6.474], [10.057, 8.299, 11.472], [0.074, 8.82, 5.772], [6.182, 8.06, 8.408], [6.534, 6.389, 6.381], [7.602, 4.289, 5.197], [2.514, 9.981, 5.866], [3.943, 3.288, 6.118], [4.9, 0.644, 10.189], [9.007, 8.393, 5.975], [5.632, 1.713, 11.222], [3.984, 0.674, 7.723], [2.973, 6.073, 6.287], [8.116, 2.613, 7.1], [3.692, 1.853, 5.364], [0.779, 2.606, 10.824], [1.801, 4.462, 9.379], [9.042, 3.619, 7.948], [3.614, 4.779, 5.464], [7.008, 1.477, 5.164], [4.748, 5.496, 11.027], [8.846, 6.849, 5.422], [2.804, 3.976, 11.845], [8.473, 5.654, 13.548], [8.65, 8.45, 7.573], [5.913, 5.393, 8.681], [3.564, 0.871, 9.28], [9.239, 1.291, 10.97], [9.692, 2.83, 10.814], [5.443, 5.743, 14.883], [6.016, 4.799, 10.249], [9.457, 6.79, 11.372], [5.998, 3.152, 10.403], [7.038, 2.917, 5.934], [6.904, 0.755, 11.711], [1.665, 5.462, 7.038], [3.453, 8.976, 12.806], [0.358, 5.938, 23.83], [6.137, 7.133, 14.568], [2.545, 3.998, 19.71], [7.999, 7.68, 21.821], [5.278, 0.684, 22.016], [5.716, 9.468, 16.314], [8.043, 2.428, 23.776], [3.927, 9.423, 20.207], [0.353, 2.438, 23.835], [5.25, 9.46, 18.226], [2.549, 7.831, 19.668], [9.856, 5.928, 17.842], [5.01, 5.985, 18.246], [0.351, 9.441, 23.836], [6.751, 4.179, 23.403], [7.676, 7.651, 19.706], [8.914, 7.91, 18.06], [6.316, 7.558, 18.025], [3.804, 7.869, 18.152], [5.252, 2.147, 16.215], [7.999, 4.177, 21.818], [8.043, 9.425, 23.782], [5.278, 4.184, 22.013], [1.501, 7.69, 23.407], [0.028, 0.686, 22.019], [2.765, 0.663, 19.764], [2.748, 7.695, 21.82], [3.946, 2.446, 20.152], [1.453, 9.638, 19.656], [7.998, 0.676, 21.823], [5.278, 7.687, 22.015], [8.87, 4.051, 18.166], [5.198, 2.419, 18.206], [0.026, 7.689, 22.02], [4.163, 2.435, 22.302], [6.749, 7.68, 23.406], [3.954, 0.629, 18.182], [6.64, 9.463, 19.752], [1.499, 0.689, 23.41], [8.048, 5.924, 23.776], [9.414, 2.434, 22.304], [9.126, 2.396, 20.232], [5.602, 2.432, 23.83], [2.794, 9.44, 23.78], [6.627, 2.414, 19.822], [6.109, 4.267, 18.161], [7.543, 4.257, 19.712], [10.409, 9.238, 18.403], [10.304, 2.657, 18.556], [1.427, 2.195, 19.702], [3.529, 3.888, 17.99], [7.861, 0.697, 19.672], [2.749, 4.187, 21.817], [2.799, 5.939, 23.771], [2.796, 2.442, 23.779], [9.416, 5.933, 22.304], [0.676, 2.323, 16.813], [6.412, 5.99, 19.956], [3.544, 5.901, 19.93], [9.412, 9.436, 22.308], [6.748, 0.679, 23.407], [9.145, 9.443, 20.188], [5.605, 5.933, 23.827], [4.166, 5.936, 22.298], [9.024, 5.966, 20.02], [0.028, 4.184, 22.019], [0.902, 7.325, 18.611], [9.412, 0.723, 18.183], [1.504, 4.187, 23.405], [4.162, 9.436, 22.306], [5.601, 9.432, 23.834], [2.749, 0.693, 21.824], [0.901, 4.507, 18.698], [4.533, 5.862, 16.254], [6.889, 0.798, 15.872], [10.022, 0.726, 15.869], [8.422, 9.818, 15.619], [7.4, 7.986, 16.062], [5.916, 8.284, 11.984], [0.705, 9.698, 16.718], [4.579, 3.002, 14.385], [1.889, 4.007, 16.38], [6.331, 4.395, 14.968], [2.949, 8.464, 15.416], [0.153, 5.213, 16.165], [4.417, 5.191, 13.638], [8.489, 2.213, 15.478], [6.618, 0.779, 17.992], [8.497, 4.437, 15.268], [8.23, 6.053, 16.595]]}, "structure_after_r2SCAN": {"cell_angstrom": [10.5, 10.5, 29.0], "elements": "O O Si O O Si O O O O Si Si O Si O O Si Si Si O Si O O O Si Si O O O O Si Si O O O O Si O O O O O Si O Si Si O Si O O O O Si O O O O O O O O Si O Si Si Si O O Si O O O O O Hf O O O O O O Hf Hf Hf Hf O Hf Hf O O O O O O O Hf O Hf O O O O O O Hf O Hf Hf O O Hf O Hf O O O O O Hf Hf Hf O O Hf O O O Hf O O O Hf Hf O O Hf O O O O Hf Hf O O O O Lu Lu O Lu Rb O Lu Lu O Rb O O O O Lu O", "tags": "100111001101111001110010100101000110100000010100001100010110011111110101211221212111122111112222212112211222112221221111111122221112212212112222111111111111111111", "positions_angstrom": [[9.356, 4.015, 11.87], [4.109, 6.675, 7.293], [1.584, 4.051, 7.816], [7.764, 9.756, 9.777], [7.248, 5.382, 11.0], [2.091, 3.31, 10.473], [2.352, 7.379, 5.54], [8.678, 5.124, 7.433], [3.121, 2.319, 9.768], [8.851, 3.377, 9.502], [1.629, 8.667, 6.26], [8.551, 5.456, 12.008], [0.784, 8.39, 12.44], [1.563, 8.966, 9.414], [2.198, 3.087, 14.663], [1.655, 8.47, 7.886], [7.398, 9.168, 8.349], [2.36, 8.053, 12.026], [8.167, 0.071, 11.118], [4.796, 1.969, 12.583], [3.836, 0.393, 6.118], [2.869, 3.189, 7.348], [2.423, 6.43, 12.243], [0.127, 3.354, 7.652], [3.495, 5.27, 12.138], [7.943, 5.652, 6.069], [7.91, 9.407, 5.249], [0.036, 8.808, 9.999], [6.96, 10.434, 7.429], [2.515, 8.11, 10.382], [5.672, 6.67, 7.713], [6.789, 10.482, 5.808], [5.194, 10.15, 5.568], [2.162, 10.477, 9.478], [8.862, 9.378, 11.996], [5.534, 3.272, 6.474], [9.995, 8.286, 11.47], [0.074, 8.82, 5.772], [6.182, 8.06, 8.408], [6.534, 6.389, 6.381], [7.602, 4.289, 5.197], [2.514, 9.981, 5.866], [3.943, 3.288, 6.118], [4.83, 0.6, 10.192], [9.007, 8.393, 5.975], [5.546, 1.677, 11.225], [3.984, 0.674, 7.723], [2.973, 6.073, 6.287], [8.116, 2.613, 7.1], [3.692, 1.853, 5.364], [0.712, 2.566, 10.759], [1.786, 4.46, 9.379], [9.042, 3.619, 7.948], [3.614, 4.779, 5.464], [7.008, 1.477, 5.164], [4.666, 5.458, 11.019], [8.846, 6.849, 5.422], [2.725, 3.892, 11.822], [8.243, 5.538, 13.55], [8.65, 8.45, 7.573], [5.913, 5.393, 8.681], [3.513, 0.845, 9.264], [9.153, 1.32, 11.04], [9.636, 2.839, 10.812], [5.137, 5.616, 14.87], [5.949, 4.772, 10.245], [9.36, 6.79, 11.444], [5.917, 3.123, 10.423], [7.038, 2.917, 5.934], [6.822, 0.728, 11.712], [1.665, 5.462, 7.038], [3.401, 8.857, 12.85], [-0.201, 5.766, 23.782], [5.857, 6.98, 14.514], [2.029, 3.829, 19.658], [7.44, 7.507, 21.773], [4.719, 0.512, 21.968], [5.243, 9.303, 16.274], [7.484, 2.255, 23.728], [3.405, 9.257, 20.16], [-0.206, 2.266, 23.787], [4.746, 9.301, 18.174], [2.041, 7.663, 19.613], [9.381, 5.757, 17.831], [4.536, 5.834, 18.232], [-0.208, 9.269, 23.788], [6.192, 4.006, 23.355], [7.174, 7.501, 19.666], [8.416, 7.757, 18.02], [5.829, 7.417, 18.011], [3.3, 7.703, 18.102], [4.753, 2.008, 16.151], [7.44, 4.004, 21.77], [7.484, 9.252, 23.734], [4.719, 4.012, 21.965], [0.942, 7.517, 23.359], [-0.531, 0.514, 21.971], [2.253, 0.495, 19.716], [2.189, 7.523, 21.772], [3.421, 2.278, 20.102], [0.945, 9.474, 19.587], [7.439, 0.503, 21.775], [4.719, 7.515, 21.967], [8.367, 3.86, 18.112], [4.688, 2.255, 18.15], [-0.533, 7.516, 21.972], [3.604, 2.262, 22.254], [6.19, 7.507, 23.358], [3.446, 0.465, 18.13], [6.118, 9.313, 19.712], [0.94, 0.516, 23.362], [7.489, 5.751, 23.728], [8.855, 2.261, 22.257], [8.599, 2.232, 20.178], [5.043, 2.26, 23.782], [2.235, 9.268, 23.733], [6.098, 2.233, 19.78], [5.597, 4.094, 18.14], [7.034, 4.07, 19.654], [9.907, 9.087, 18.348], [9.792, 2.464, 18.502], [0.914, 2.015, 19.634], [3.015, 3.726, 17.932], [7.344, 0.528, 19.616], [2.19, 4.015, 21.769], [2.24, 5.767, 23.723], [2.237, 2.27, 23.731], [8.857, 5.761, 22.256], [0.204, 2.125, 16.766], [5.907, 5.826, 19.913], [3.028, 5.732, 19.894], [8.853, 9.264, 22.26], [6.188, 0.507, 23.36], [8.618, 9.264, 20.146], [5.046, 5.76, 23.779], [3.607, 5.763, 22.251], [8.507, 5.794, 19.972], [-0.531, 4.011, 21.971], [0.394, 7.156, 18.58], [8.916, 0.539, 18.146], [0.944, 4.014, 23.357], [3.602, 9.264, 22.258], [5.042, 9.26, 23.786], [2.19, 0.521, 21.776], [0.369, 4.33, 18.696], [4.213, 5.751, 16.221], [6.396, 0.649, 15.799], [9.575, 0.548, 15.756], [7.952, 9.672, 15.565], [6.972, 7.845, 16.091], [5.847, 8.228, 11.974], [0.216, 9.51, 16.661], [4.167, 2.921, 14.313], [1.416, 3.799, 16.324], [5.975, 4.237, 14.937], [2.514, 8.319, 15.364], [-0.302, 5.029, 16.156], [4.117, 5.118, 13.628], [8.039, 2.032, 15.436], [6.12, 0.624, 17.933], [8.124, 4.269, 15.252], [7.771, 5.874, 16.584]]}, "run_times": ["melt and quench of 2 cells with the learned potential PET-MAD, 64 runs (162 atoms): 2,003 to 5,338 s each on 4 vCPUs (AMD EPYC, Intel Xeon).", "r²SCAN relaxation, 128 runs (162 atoms): 145 to 901 s each on 16 vCPUs (AMD EPYC, Intel Xeon).", "HSE06 single point, 4 runs (162 atoms): 586 to 920 s each on 16 vCPUs (AMD EPYC, Intel Xeon)."]}